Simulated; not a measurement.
{"formula": "TlH5P2O8", "space_group": "C2/c", "property": "band gap", "method": {"name": "HSE06, without phonons or spin–orbit coupling, but for the values that name the coupling", "program": "dft", "known_error": "In our tests on 56 compounds of Tl, Pb or Bi, HSE06 without spin–orbit coupling missed the measured gap by 0.5 eV on average, and was usually too wide."}, "notes": ["The change that spin–orbit coupling makes to the gap is from HSE06 made self-consistent with it.", "In our tests on 16 gaps under 4 eV, HSE06 with the coupling was 0.2 eV narrower than measured on average, and it can be 1 eV narrower in an ionic crystal."], "structure": {"cell": {"a": 10.198, "b": 7.78, "c": 9.594, "beta": 102.09}, "sites": [["Tl", "4a", 0, 0, 0], ["H", "4e", 0, 0.3015, 0.25], ["H", "8f", 0.1598, 0.4578, 0.4806], ["H", "8f", 0.1812, 0.268, 0.8228], ["P", "8f", 0.1831, 0.4434, 0.1965], ["O", "8f", 0.0801, 0.2979, 0.1752], ["O", "8f", 0.1516, 0.4164, 0.5773], ["O", "8f", 0.1787, 0.1371, 0.8173], ["O", "8f", 0.1922, 0.4631, 0.8364]], "relaxed_in": "r²SCAN", "starting_structure": "a measured one from the Crystallography Open Database"}, "values": {"band_gap_eV": 6.65, "gap_type": "direct", "valence_top_at": "Γ", "conduction_bottom_at": "Γ", "least_direct_gap_eV": 6.65, "band_gap_with_spin_orbit_eV": 6.23, "least_direct_gap_with_spin_orbit_eV": 6.23}, "ground_state": {"method": "r²SCAN", "program": "dft", "energy_above_hull_meV_per_atom": 0, "band_gap_eV": 5.77, "band_gap_with_spin_orbit_eV": 5.32, "magnetic_order": "none"}, "run_times": {"this_property": ["HSE06 single point with band energies (32 atoms, 16 k-points, bands at 4 k-points): 25 s on 16 vCPUs (AMD EPYC).", "HSE06 single point (32 atoms, 16 k-points): 14 s on 16 vCPUs (AMD EPYC).", "HSE06+SOC single point (32 atoms, 16 k-points): 79 s on 16 vCPUs (AMD EPYC).", "Together these used 31 vCPU-minutes."]}}